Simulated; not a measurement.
{"material": "amorphous Al₆₃Sr₂₁K₁₆ oxide", "nominal_atomic_percent": {"Al": 28.19, "K": 7.16, "O": 55.26, "Sr": 9.4}, "how_its_cells_were_made": "The learned potential PET-MAD-S 1.6 cooled 6 melts of about 101 atoms (starting temperature 3600 to 3900 K) at 79 to 87 K/ps, with its pressure corrected to DFT's, to 45% of their starting temperature, and then to 300 K in a few ps. VASP, in r²SCAN+rVV10 without spin, then relaxed each glass's atoms and volume at 0 K. Springs kept the hot anions from pairing. So fast a quench leaves more disorder than a real glass has, and the composition may really crystallise or unmix.", "cell": "Number 1 of 6. One cell's values scatter about the glass's.", "atoms_in_the_cell": {"Al": 27, "K": 7, "O": 53, "Sr": 9}, "structure": {"method": "A learned potential's quench, last relaxed in r²SCAN+rVV10 by our DFT code.", "cubic_cell_side_angstrom": 11.166, "positions_angstrom": {"Al": [[4.98, 4.91, 9.09], [0.57, 2.75, 10.5], [4.46, 5.74, 2.36], [2.1, 4.48, 4.13], [4.9, 0.35, 0.47], [7.41, 4.71, 2.23], [0.46, 8.39, 1.19], [7.88, 9.07, 7.8], [5.54, 10.55, 8.68], [8.94, 2.31, 0.52], [4.22, 3.38, 6.19], [7.09, 0.09, 2.17], [10.51, 7.53, 7.11], [4.0, 10.71, 3.44], [0.28, 0.95, 7.61], [9.54, 10.71, 2.31], [3.97, 6.44, 5.26], [6.83, 2.37, 4.23], [1.09, 7.25, 4.5], [2.86, 8.26, 2.04], [10.83, 6.09, 9.88], [8.11, 4.25, 9.98], [5.37, 7.57, 7.82], [5.41, 3.72, 0.13], [6.46, 11.12, 5.85], [8.35, 6.06, 8.11], [1.93, 1.57, 5.25]], "K": [[9.47, 6.39, 4.12], [9.56, 10.78, 9.97], [6.89, 5.17, 5.66], [5.25, 8.3, 10.86], [2.04, 8.84, 9.28], [0.84, 4.34, 7.31], [8.39, 7.8, 0.5]], "O": [[7.15, 7.41, 8.13], [4.47, 11.07, 9.99], [5.61, 4.49, 1.74], [7.16, 10.01, 9.09], [6.28, 1.43, 2.89], [9.31, 6.29, 6.7], [1.99, 9.2, 0.81], [0.3, 6.8, 8.4], [8.08, 10.06, 3.06], [0.72, 5.5, 4.39], [3.98, 4.21, 10.37], [3.27, 4.79, 5.49], [7.9, 3.69, 3.65], [5.24, 7.15, 6.18], [0.13, 7.05, 0.13], [1.21, 7.77, 2.77], [5.28, 10.62, 4.67], [3.02, 2.17, 6.48], [4.56, 6.55, 8.93], [7.86, 4.39, 8.12], [2.61, 7.49, 5.28], [0.32, 1.72, 5.96], [9.05, 5.88, 9.79], [1.72, 2.79, 3.94], [4.68, 9.15, 8.06], [10.37, 9.58, 1.26], [8.54, 0.78, 1.36], [3.77, 0.33, 1.85], [6.4, 4.66, 10.21], [0.31, 4.48, 10.13], [3.01, 4.76, 2.66], [5.38, 3.07, 4.92], [4.86, 3.85, 7.73], [10.62, 0.36, 3.37], [2.63, 0.24, 4.32], [7.61, 1.27, 5.36], [7.55, 6.41, 2.51], [8.29, 3.95, 0.88], [5.72, 0.53, 7.36], [3.91, 9.01, 3.15], [4.98, 6.31, 3.85], [0.82, 1.99, 8.94], [3.75, 6.93, 1.29], [1.37, 10.75, 7.39], [2.07, 2.51, 0.22], [6.1, 10.38, 1.06], [7.44, 9.67, 6.19], [10.66, 2.09, 0.57], [11.08, 8.08, 5.5], [9.74, 0.62, 7.66], [8.5, 2.52, 10.01], [5.32, 2.04, 0.31], [9.59, 8.84, 7.83]], "Sr": [[2.13, 5.12, 0.42], [6.32, 8.37, 3.95], [9.91, 10.44, 5.66], [10.29, 2.59, 4.04], [7.81, 1.95, 7.81], [1.33, 0.59, 1.65], [3.34, 1.98, 9.13], [3.13, 9.75, 6.19], [4.09, 2.55, 2.67]]}}, "density": {"method": "The volume that VASP's r²SCAN+rVV10 gave after the learned potential's quench.", "known_error": "It was 4% from the measured density (root mean square) in 45 oxide glasses and dense films.", "g_per_cm3": 3.15}, "thermal_conductivity": {"method": "Calculated by the harmonic theory of Allen and Feldman, in r²SCAN+rVV10 without spin, by our plane-wave PAW DFT code. That relaxed the cell's atoms again at its volume, to 0.003 eV/Å, and found its force constants by perturbation theory, at 500 eV and Γ. They were interpolated to 4×4×4 wavevectors, with the long-ranged forces of the Born charges. A mode's diffusivity sums its couplings to the others by the heat flux, and we gave that sum's delta function a Gaussian's standard deviation of 1.2 meV, which is four spacings of the lower half of the modes. The modes have Bose–Einstein statistics, and the structure is frozen at every temperature. Anharmonicity, the long free paths of sound waves, any electrons' heat and a film's interfaces are left out.", "known_error": "It usually reads low, and it failed its check on films. For about 55 bulk oxide glasses at room temperature, it gave a median 0.8 of the measured value, and 0.65 to 1.1 for eight in ten. About a quarter of those were measured as diffusivities, which we multiplied by our own heat capacities. For 19 oxide and nitride films the median was 0.8 too, but that range was 0.5 to 1.6, and it predicted the changes between one laboratory's films no better than assuming none. In–Zn and In–Ga–Zn oxides read 0.45 to 0.75, and no oxide of Hf or Zr could be checked. Other temperatures are nearly unchecked, and the cold values can be much lower still, as Si₃N₄'s was at 100 K.", "at_300_k_w_per_m_k": 0.82, "along_x_y_and_z_at_300_k_w_per_m_k": [0.759, 0.833, 0.867], "by_temperature_w_per_m_k": {"100 K": 0.427, "150 K": 0.583, "200 K": 0.69, "250 K": 0.766, "300 K": 0.82, "400 K": 0.89, "500 K": 0.93, "600 K": 0.955}}, "dielectric_response": {"method": "Perturbation theory in r²SCAN+rVV10 by our DFT code, on a shifted 2×2×2 mesh, with the ions' part from the harmonic modes at Γ. One soft mode can dominate that part in a cell.", "known_error": "These weren't themselves checked against measurements. In 356 oxide cells both constants were a median 2% above those of a method in VASP, whose static constant erred by about 25% against measured oxides. That one was 1.6 to 1.8 times too high for five of nine films with much La or Zr, and only 0.4 to 0.6 of the four highest measured constants, those of Nb₂O₅, SrTa₂O₆, LaLuO₃ and a bismuth borate.", "electronic_dielectric_constant": 2.67, "static_dielectric_constant": 9.03, "mean_born_charges_e": {"Al": 2.47, "K": 1.18, "O": -1.82, "Sr": 2.37}}, "run_times": ["r²SCAN+rVV10 relaxation, perturbation theory with a field and Allen–Feldman sums in our DFT code (96 atoms): 404 s on 16 vCPUs (AMD EPYC)."]}